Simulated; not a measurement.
{"formula": "HfS2", "space_group": "P2_1/m", "property": "surface energy and band edges", "of": {"face": "(1 0 0)", "termination": "2 S, with Hf at 0.62 Å beneath it as cut"}, "method": {"name": "r²SCAN on a slab, with HSE06 for the band edges that are marked so", "program": "dft", "known_error": "In our tests on ten faces, ionisation energies were on average 0.4 eV off in HSE06 and 0.8 in r²SCAN, and up to 1.1 and 1.7 too low (MgO), and seven faces' affinities 0.3 and 0.4 eV off on average, and up to 0.9 and 1.2; the surface energy is untested."}, "notes": ["The cut breaks 8.0 Hf–S (2.82 Å) bonds per nm², for the two new faces together.", "The slab is bare and stoichiometric. A learned potential (PET-OMat) chose its cut and starting positions, from which r²SCAN relaxed it, with its middle held. A reconstruction may have been missed.", "The values leave out spin–orbit coupling.", "The remaining notes are on the crystal's structure and ground state.", "The gap in r²SCAN is typically 20 to 30% too narrow, by our tests."], "structure": {"cell": {"a": 5.064, "b": 3.813, "c": 6.559, "beta": 107.84}, "sites": [["Hf", "2e", 0.1412, 0.25, 0.274], ["S", "2e", 0.7253, 0.25, 0.4321], ["S", "2e", 0.7335, 0.25, 0.9334]], "relaxed_in": "r²SCAN", "starting_structure": "a calculated one from the Alexandria database", "slab": {"atoms": 30, "thickness_A": 24.1, "surface_cell": {"a": 3.81, "b": 6.56, "gamma": 90.0}}}, "values": {"surface_energy_J_per_m2": 0.23, "ionisation_energy_eV": 6.19, "electron_affinity_eV": 4.72, "ionisation_energy_hse06_eV": 6.48, "electron_affinity_hse06_eV": 4.52, "gap_at_face_eV": 1.46, "tensile_surface_stress_averaged_over_directions_N_per_m": 1.6, "outer_atoms_move_out_from_slab_middle_A": {"S": {"least": 0.01, "greatest": 0.12}}}, "ground_state": {"method": "r²SCAN", "program": "dft", "energy_above_hull_meV_per_atom": 80, "magnetic_order": "none"}, "notes_on_the_results": {"notes": ["The remaining notes are on the crystal's structure and ground state.", "The crystal lies 80 meV per atom above another structure of this formula, one from the Materials Project in space group P-3m1."]}, "run_times": {"this_property": ["The learned potential PET-OMat, first guess at the structure, which DFT may not use (6 atoms): 9 s on 4 vCPUs (AMD EPYC).", "The learned potential PET-OMat, screening and relaxations of candidate slabs, 3 runs (at most 128 atoms): from 39 s (1 face) to 2.0 min (14 faces) on 16 vCPUs (AMD EPYC), summing to 3.6 min.", "r²SCAN relaxation in a fixed cell, 6 runs (cell with vacuum): from 9 s (18 atoms, 15 k-points, 4 steps) to 30 s (42 atoms, 10 k-points, 6 steps) on 16 vCPUs (AMD EPYC), summing to 1.7 min.", "r²SCAN single point, 9 runs: from 6 s (6 atoms, 96 k-points) to 39 s (24 atoms, 24 k-points, cell with vacuum) on 4 vCPUs, summing to 2.9 min.", "r²SCAN single point, 3 runs (cell with vacuum): from 14 s (30 atoms, 24 k-points) to 30 s (42 atoms, 18 k-points) on 16 vCPUs (AMD EPYC), summing to 61 s.", "r²SCAN single point with band energies, 3 runs (cell with vacuum): from 23 s (24 atoms, 24 k-points, bands at 33 k-points) to 57 s (42 atoms, 18 k-points, bands at 21 k-points) on 16 vCPUs (AMD EPYC), summing to 1.8 min.", "r²SCAN single point with band energies, 2 runs (6 atoms, bands at 1 k-point): 10 s (64 k-points) and 11 s (120 k-points) on 4 vCPUs (Intel Xeon).", "HSE06 single point with band energies (6 atoms, 120 k-points, bands at 7 k-points): 20 s on 16 vCPUs (AMD EPYC).", "HSE06 single point, 3 runs (cell with vacuum): from 23 s (18 atoms, 12 k-points) to 74 s (30 atoms, 8 k-points) on 16 vCPUs (AMD EPYC), summing to 2.1 min.", "Together these used 3.1 vCPU-hours.", "These runs were for 3 cuts of its faces together."]}}